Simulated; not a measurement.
{"formula": "Cs3La(N3)6", "space_group": "P-1", "property": "orbital make-up of the electronic states", "method": {"name": "r²SCAN, with Löwdin's projections of the states", "program": "our DFT code", "known_error": "In our tests on 61 crystals, our DFT code and VASP agreed within 0.05 eV on a centre and 1 point on a share nine times in ten, but another choice of orbitals often changes a share by 10 to 60% of itself, and typically moves a centre by 0.1 eV, or by 0.3 for an early metal's d and 0.7 for a metal's p."}, "notes": ["Our DFT code projects the states on free atoms' orbitals, made orthogonal by Löwdin's method, and our own script averages over energy, so counts and shares are approximate.", "A shell's centre is the mean energy of the middle 80% of its filled states, over all its element's atoms, and its marks are the means around their 10% and 90% points. Its count includes its share of the bonds, so a formally empty shell has one too.", "What a shell has below the lowest energy that is counted, as in the 2s bands of N, O and F, is left out, so its count can be short.", "Energies are from the valence-band top, and states are counted down to −12 eV, or −17 for Cs 5p. A shell may have gaps between its marks, so its centre is a mean and needn't be a level. Weight in a distant band can pull a mark far out, and the centre too.", "The shares of the highest filled and the lowest empty state are means over any states that are degenerate with them. Those within 0.3 eV can differ, since a flatter band nearby can outweigh that state.", "The rest of the states lies in shells that aren't named, such as most elements' outer s, or in no orbital, as between the atoms. Most metals' empty p shells aren't projected on, so their neighbours' counts and shares take in part of that weight.", "The empty d shell of Cs isn't projected on, so the other atoms' shares take in part of that weight.", "The d shell of La is wide enough to take in part of the neighbours' states, so its weight in the filled states can be too high.", "The f shell of La is empty in the free atom, so its count is mixed in from other states, and its weight in the filled states depends much on the projection.", "r²SCAN puts the empty f levels of La too low, so their share of the lowest empty states can be too high.", "These states are calculated without spin–orbit coupling, which would split Cs 5p.", "The remaining notes are on the crystal's structure and ground state.", "r²SCAN makes azides too stable beside N₂. So an azide can seem stable though the real one would release energy by giving off N₂.", "The gap in r²SCAN is typically 20 to 30% too narrow, by our tests."], "structure": {"cell": {"a": 9.359, "b": 9.446, "c": 10.17, "alpha": 99.76, "beta": 110, "gamma": 102.03}, "sites": [["Cs", "2i", 0.186, 0.4104, 0.1666], ["Cs", "2i", 0.2315, 0.9661, 0.3871], ["Cs", "2i", 0.2756, 0.5987, 0.6345], ["La", "2i", 0.318, 0.1094, 0.8789], ["N", "1a", 0, 0, 0], ["N", "1e", 0.5, 0.5, 0], ["N", "2i", 0.0029, 0.8202, 0.6167], ["N", "2i", 0.0154, 0.6055, 0.323], ["N", "2i", 0.0563, 0.3335, 0.7552], ["N", "2i", 0.0523, 0.9744, 0.9119], ["N", "2i", 0.1069, 0.2795, 0.4068], ["N", "2i", 0.1133, 0.9228, 0.6396], ["N", "2i", 0.1237, 0.269, 0.8338], ["N", "2i", 0.1991, 0.7056, 0.0365], ["N", "2i", 0.28, 0.7821, 0.9968], ["N", "2i", 0.3646, 0.8606, 0.9566], ["N", "2i", 0.3597, 0.1474, 0.1629], ["N", "2i", 0.3882, 0.2685, 0.7141], ["N", "2i", 0.4475, 0.0838, 0.2206], ["N", "2i", 0.4651, 0.9796, 0.7208], ["N", "2i", 0.4584, 0.7121, 0.4265], ["N", "2i", 0.4661, 0.2779, 0.6444], ["N", "2i", 0.4764, 0.3914, 0.0397]], "relaxed_in": "r²SCAN", "starting_structure": "a measured one from the Crystallography Open Database"}, "values": {"filled_shells": {"Cs 5p": {"electrons_per_atom": 6.0, "centre_eV": -6.99, "lower_mark_eV": -7.8, "upper_mark_eV": -5.9}, "La 5d": {"electrons_per_atom": 1.3, "centre_eV": -4.34, "lower_mark_eV": -7.2, "upper_mark_eV": -0.7}, "La 4f": {"electrons_per_atom": 0.2, "centre_eV": -2.24, "lower_mark_eV": -6.4, "upper_mark_eV": -0.3}, "N 2p": {"electrons_per_atom": 3.2, "centre_eV": -4.15, "lower_mark_eV": -7.4, "upper_mark_eV": -0.3}}, "shares_within_0.3_eV_of_the_valence_band_top_percent": {"N 2p": 97, "the rest": 2}, "shares_within_0.3_eV_of_the_conduction_band_bottom_percent": {"La 4f": 81, "N 2p": 12, "La 5d": 4, "the rest": 2}, "shares_of_the_highest_filled_state_percent": {"N 2p": 98, "the rest": 2}, "shares_of_the_lowest_empty_state_percent": {"La 4f": 55, "N 2p": 27, "La 5d": 13, "the rest": 5}}, "ground_state": {"method": "r²SCAN", "program": "our DFT code", "energy_above_hull_meV_per_atom": 90, "magnetic_order": "none"}, "notes_on_the_results": {"notes": ["The highest energy at which Cs 5p holds most of the states is −7.09 eV, with no empty range between that and the next filled states."]}, "run_times": {"this_property": ["Our DFT code, r²SCAN single point with density of states (44 atoms, 3×3×3 k-mesh, 294-point k-mesh for the density of states): 4.5 min on 16 vCPUs (AMD EPYC)."]}}